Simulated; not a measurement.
{"formula": "FeAsO4", "space_group": "Imma", "property": "band gap and magnetic moments under pressure", "method": {"name": "r²SCAN+U (U = 2.5 eV on Fe), from cells of slightly less and more volume with the shape and atoms relaxed, at 0 K", "program": "dft", "known_error": "In our tests of r²SCAN on nine mostly stiff crystals without moments, the gap's dE/d ln V was on average 1.0 eV from the measured one and its dE/dP 7 meV per GPa, though a soft crystal's error per GPa can be many times that, and those tests say nothing of a magnet's slopes."}, "notes": ["The remaining notes are on the crystal's structure and ground state.", "A real form can lie above another if it is made at high pressure or temperature. DFT can also misrank two forms, as r²SCAN puts rutile above anatase, and hcp Co above bcc.", "In our tests on oxides, the gap in r²SCAN with a U missed measured ones by 0.5 eV on average, and was about as often too wide as too narrow.", "r²SCAN+U can choose the wrong magnetic order, or give one to a crystal that really has none."], "caution": "Some of these results are doubtful; see the notes after them.", "values": {"gap_slope_with_pressure_meV_per_GPa": 2.1, "gap_slope_with_log_volume_eV": -0.19, "least_direct_gap_slope_with_log_volume_eV": -0.17, "log_moment_slope_with_log_volume": 0.07, "hydrostatic_bulk_modulus_GPa": 93.7}, "structure": {"cell": {"a": 10.82, "b": 13.55, "c": 6.554}, "sites": [["Fe", "4a", 0, 0, 0], ["Fe", "8g", 0.25, 0.136, 0.25], ["As", "4e", 0, 0.25, 0.0692], ["As", "8g", 0.25, 0.5731, 0.25], ["O", "8h", 0, 0.1447, 0.9373], ["O", "8i", 0.1275, 0.25, 0.2245], ["O", "16j", 0.1361, 0.0156, 0.2093], ["O", "16j", 0.2185, 0.1395, 0.5449]], "relaxed_in": "r²SCAN+U (U = 2.5 eV on Fe)", "starting_structure": "a measured one from the Crystallography Open Database"}, "ground_state": {"method": "r²SCAN+U", "program": "dft", "energy_above_hull_meV_per_atom": 13, "band_gap_eV": 2.55, "magnetic_order": "antiferromagnetic"}, "notes_on_the_results": {"notes": ["With 2% less and more volume (steps of 0.02 in ln V), and the shape and atoms relaxed, in the same magnetic order, the pressure changes by +1.93 and −1.82 GPa, which is a bulk modulus of 93.7 GPa. Each 1% of volume changes a by 0.44%, b by 0.28% and c by 0.27%.", "The r²SCAN+U gap changes by +2 meV when squeezed and by −6 meV when stretched, so dE/d ln V is −0.19 eV and dE/dP is 2.1 meV per GPa. The two sides differ, so that slope is rough.", "The least direct gap changes by +1 meV when squeezed and by −5 meV when stretched, so its dE/d ln V is −0.17 eV and its dE/dP is 1.8 meV per GPa. The two sides differ, so that slope is rough.", "The integral of the spin density's size, which is 0.79 μB per atom, changes by −0.15% when squeezed and by +0.14% when stretched, so d ln m/d ln V is 0.07.", "A slope of under 1 eV in the volume is within the method's error, so even its sign is unsure.", "The remaining notes are on the crystal's structure and ground state.", "The crystal lies 13 meV per atom above another structure of this formula, one from our own calculations in space group Pbcn."]}, "run_times": {"this_property": ["r²SCAN+U relaxation in a fixed cell, 6 runs (72 atoms, 54 k-points, spin-polarised): from 67 s (2 steps) to 2.8 min (6 steps) on 16 vCPUs (AMD EPYC), summing to 11 min.", "r²SCAN+U single point with band energies, 3 runs (72 atoms, 54 k-points, bands at 22 k-points, spin-polarised): 65 to 79 s each on 16 vCPUs (AMD EPYC), summing to 3.7 min.", "Together these used 4.0 vCPU-hours."]}}